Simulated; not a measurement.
{"series": "The ions of MCp(CO)2(NO), in the gas", "what_changes": "the central atom, M", "about": "These values are gathered from the members' own records, and the series may have further members that aren't given here. A pair of members is compared in the methods that have both. The methods disagree on it if two put it in opposite orders, each by more than any stated margin, and it's otherwise too close to tell if one is within that margin. Signs are counted likewise. A percentage is null where the mean size is within the margin. Agreement between methods doesn't show that they're right.", "quantities": [{"quantity": "the vertical ionisation energy, in eV", "methods_and_checks": ["Single points in PySCF, in a triple-zeta basis with diffuse functions (quadruple zeta for CCSD(T)), on ωB97X-D3(BJ) structures, with a shared spin–orbit shift and, unless the value is vertical, zero-point energy. A member may never have been made. The check that follows covers only the members that are marked as within it. On 24 measured vertical ionisation energies of transition metals' compounds (d⁰ and d¹⁰ halides and oxides, metallocenes and two carbonyls), ωB97M-V is off by a mean of 0.22 eV (2.3%), which passes the limit of 5% that was set beforehand, as do its trends."], "members": [{"member": "CrCp(CO)2(NO)", "note": "The double hybrid lies 2.00 eV outside the other functionals' range for this value. Either side may be wrong, as where one determinant describes a species badly. In ωB97M-V, CrCp(CO)2(NO)⁺ at the neutral's structure is a mixture of spins (⟨S²⟩ is 0.97, against 0.75 for a pure doublet), and no energy is corrected for that.", "ωB97M-V": 7.48, "PBE0-D3(BJ)": 7.57, "r²SCAN-D4": 7.68, "B2GP-PLYP-D3(BJ)": 9.68}, {"member": "MoCp(CO)2(NO)", "note": "The double hybrid lies 0.67 eV outside the other functionals' range for this value. Either side may be wrong, as where one determinant describes a species badly. In the reference determinant of B2GP-PLYP-D3(BJ), MoCp(CO)2(NO)⁺ at the neutral's structure is a mixture of spins (⟨S²⟩ is 1.22, against 0.75 for a pure doublet), which makes B2GP-PLYP-D3(BJ) less sure.", "ωB97M-V": 7.74, "PBE0-D3(BJ)": 7.83, "r²SCAN-D4": 7.85, "B2GP-PLYP-D3(BJ)": 8.52}, {"member": "WCp(CO)2(NO)", "note": "In the reference determinant of B2GP-PLYP-D3(BJ), WCp(CO)2(NO)⁺ at the neutral's structure is a mixture of spins (⟨S²⟩ is 1.13, against 0.75 for a pure doublet), which makes B2GP-PLYP-D3(BJ) less sure.", "ωB97M-V": 7.68, "PBE0-D3(BJ)": 7.79, "r²SCAN-D4": 7.81, "B2GP-PLYP-D3(BJ)": 8.29}], "agreement": {"margin": 0.05, "all methods": {"on_each_member's_sign": {"agree": 3, "disagree": 0}, "on_each_pair's_order": {"agree": 0, "disagree": 2, "too_close_to_tell": 1}}, "PBE0-D3(BJ) against ωB97M-V": {"on_each_member's_sign": {"agree": 3, "disagree": 0}, "on_each_pair's_order": {"agree": 2, "disagree": 0, "too_close_to_tell": 1}, "mean_difference": 0.0967, "mean_absolute_difference_as_percent_of_the_mean_size": 1.3, "mean_absolute_difference_in_changes_between_members_as_percent_of_their_mean_size": 7.7}, "r²SCAN-D4 against ωB97M-V": {"on_each_member's_sign": {"agree": 3, "disagree": 0}, "on_each_pair's_order": {"agree": 2, "disagree": 0, "too_close_to_tell": 1}, "mean_difference": 0.147, "mean_absolute_difference_as_percent_of_the_mean_size": 1.9, "mean_absolute_difference_in_changes_between_members_as_percent_of_their_mean_size": 34.6}, "B2GP-PLYP-D3(BJ) against ωB97M-V": {"on_each_member's_sign": {"agree": 3, "disagree": 0}, "on_each_pair's_order": {"agree": 1, "disagree": 2}, "mean_difference": 1.2, "mean_absolute_difference_as_percent_of_the_mean_size": 15.7, "mean_absolute_difference_in_changes_between_members_as_percent_of_their_mean_size": 611.5}}}, {"quantity": "the adiabatic ionisation energy, in eV", "methods_and_checks": ["Single points in PySCF, in a triple-zeta basis with diffuse functions (quadruple zeta for CCSD(T)), on ωB97X-D3(BJ) structures, with a shared spin–orbit shift and, unless the value is vertical, zero-point energy. A member may never have been made. Each ion has the lowest form that any start reached. Other isomers weren't searched for, and may lie lower. The check that follows covers only the members that are marked as within it. On 23 measured adiabatic ionisation energies of transition metals' compounds (small oxides, carbonyls, Cp compounds and three monofluorides), ωB97M-V is off by a mean of 0.22 eV (2.9%), which passes the limit of 5% that was set beforehand, as do its trends."], "members": [{"member": "CrCp(CO)2(NO)", "note": "The double hybrid lies 1.97 eV outside the other functionals' range for this value. Either side may be wrong, as where one determinant describes a species badly. In ωB97M-V, CrCp(CO)2(NO)⁺ is a mixture of spins (⟨S²⟩ is 1.23, against 0.75 for a pure doublet), and no energy is corrected for that.", "ωB97M-V": 7.04, "PBE0-D3(BJ)": 7.3, "r²SCAN-D4": 7.54, "B2GP-PLYP-D3(BJ)": 9.5}, {"member": "MoCp(CO)2(NO)", "note": "The double hybrid lies 0.68 eV outside the other functionals' range for this value. Either side may be wrong, as where one determinant describes a species badly. In the reference determinant of B2GP-PLYP-D3(BJ), MoCp(CO)2(NO)⁺ is a mixture of spins (⟨S²⟩ is 1.31, against 0.75 for a pure doublet), which makes B2GP-PLYP-D3(BJ) less sure.", "ωB97M-V": 7.39, "PBE0-D3(BJ)": 7.59, "r²SCAN-D4": 7.68, "B2GP-PLYP-D3(BJ)": 8.36}, {"member": "WCp(CO)2(NO)", "note": "In the reference determinant of B2GP-PLYP-D3(BJ), WCp(CO)2(NO)⁺ is a mixture of spins (⟨S²⟩ is 1.18, against 0.75 for a pure doublet), which makes B2GP-PLYP-D3(BJ) less sure.", "ωB97M-V": 7.45, "PBE0-D3(BJ)": 7.64, "r²SCAN-D4": 7.73, "B2GP-PLYP-D3(BJ)": 8.18}], "agreement": {"margin": 0.05, "all methods": {"on_each_member's_sign": {"agree": 3, "disagree": 0}, "on_each_pair's_order": {"agree": 0, "disagree": 3}}, "PBE0-D3(BJ) against ωB97M-V": {"on_each_member's_sign": {"agree": 3, "disagree": 0}, "on_each_pair's_order": {"agree": 2, "disagree": 0, "too_close_to_tell": 1}, "mean_difference": 0.217, "mean_absolute_difference_as_percent_of_the_mean_size": 3.0, "mean_absolute_difference_in_changes_between_members_as_percent_of_their_mean_size": 17.1}, "r²SCAN-D4 against ωB97M-V": {"on_each_member's_sign": {"agree": 3, "disagree": 0}, "on_each_pair's_order": {"agree": 2, "disagree": 0, "too_close_to_tell": 1}, "mean_difference": 0.357, "mean_absolute_difference_as_percent_of_the_mean_size": 4.9, "mean_absolute_difference_in_changes_between_members_as_percent_of_their_mean_size": 53.7}, "B2GP-PLYP-D3(BJ) against ωB97M-V": {"on_each_member's_sign": {"agree": 3, "disagree": 0}, "on_each_pair's_order": {"agree": 0, "disagree": 3}, "mean_difference": 1.39, "mean_absolute_difference_as_percent_of_the_mean_size": 19.0, "mean_absolute_difference_in_changes_between_members_as_percent_of_their_mean_size": 422.0}}}, {"quantity": "the adiabatic electron affinity, in eV", "methods_and_checks": ["Single points in PySCF, in a triple-zeta basis with diffuse functions (quadruple zeta for CCSD(T)), on ωB97X-D3(BJ) structures, with a shared spin–orbit shift and, unless the value is vertical, zero-point energy. A member may never have been made. Each ion has the lowest form that any start reached. Other isomers weren't searched for, and may lie lower. The check that follows covers only the members that are marked as within it. On 36 measured adiabatic electron affinities of transition metals' compounds (mostly oxides and carbonyls, with only two halides), ωB97M-V is off by a mean of 0.20 eV (9.8%), which passes the limit of 12% that was set beforehand, as do its trends."], "members": [{"member": "CrCp(CO)2(NO)", "note": "The double hybrid lies 1.91 eV outside the other functionals' range for this value. Either side may be wrong, as where one determinant describes a species badly. In ωB97M-V, CrCp(CO)2(NO)⁻ is a mixture of spins (⟨S²⟩ is 0.95, against 0.75 for a pure doublet), and no energy is corrected for that.", "ωB97M-V": 0.78, "PBE0-D3(BJ)": 0.79, "r²SCAN-D4": 0.83, "B2GP-PLYP-D3(BJ)": -1.13}, {"member": "MoCp(CO)2(NO)", "note": "In the reference determinant of B2GP-PLYP-D3(BJ), MoCp(CO)2(NO)⁻ is a mixture of spins (⟨S²⟩ is 1.10, against 0.75 for a pure doublet), which makes B2GP-PLYP-D3(BJ) less sure.", "ωB97M-V": 0.85, "PBE0-D3(BJ)": 0.92, "r²SCAN-D4": 0.97, "B2GP-PLYP-D3(BJ)": 0.26}, {"member": "WCp(CO)2(NO)", "note": "In the reference determinant of B2GP-PLYP-D3(BJ), WCp(CO)2(NO)⁻ is a mixture of spins (⟨S²⟩ is 1.00, against 0.75 for a pure doublet), which makes B2GP-PLYP-D3(BJ) less sure.", "ωB97M-V": 0.74, "PBE0-D3(BJ)": 0.82, "r²SCAN-D4": 0.86, "B2GP-PLYP-D3(BJ)": 0.31}], "agreement": {"margin": 0.05, "all methods": {"on_each_member's_sign": {"agree": 2, "disagree": 1}, "on_each_pair's_order": {"agree": 1, "disagree": 0, "too_close_to_tell": 2}}, "PBE0-D3(BJ) against ωB97M-V": {"on_each_member's_sign": {"agree": 3, "disagree": 0}, "on_each_pair's_order": {"agree": 2, "disagree": 0, "too_close_to_tell": 1}, "mean_difference": 0.0533, "mean_absolute_difference_as_percent_of_the_mean_size": 6.8, "mean_absolute_difference_in_changes_between_members_as_percent_of_their_mean_size": 63.6}, "r²SCAN-D4 against ωB97M-V": {"on_each_member's_sign": {"agree": 3, "disagree": 0}, "on_each_pair's_order": {"agree": 2, "disagree": 0, "too_close_to_tell": 1}, "mean_difference": 0.0967, "mean_absolute_difference_as_percent_of_the_mean_size": 12.2, "mean_absolute_difference_in_changes_between_members_as_percent_of_their_mean_size": 63.6}, "B2GP-PLYP-D3(BJ) against ωB97M-V": {"on_each_member's_sign": {"agree": 2, "disagree": 1}, "on_each_pair's_order": {"agree": 1, "disagree": 0, "too_close_to_tell": 2}, "mean_difference": -0.977, "mean_absolute_difference_as_percent_of_the_mean_size": 123.6, "mean_absolute_difference_in_changes_between_members_as_percent_of_their_mean_size": 1345.5}}}, {"quantity": "the peak of the total cross section for ionisation by electrons, in Å²", "methods_and_checks": ["The binary-encounter-Bethe (BEB) model, on PySCF's Hartree–Fock orbitals with its threshold moved to DFT's ionisation energy, or on G₀W₀'s levels from ωB97X-D3(BJ). Both have core potentials beyond Ne. On 1 measured peak cross section of a transition metal's compound, BEB on Hartree–Fock's levels is off by 0.30 Å² (2.0%), but that is too few to judge."], "members": [{"member": "CrCp(CO)2(NO)", "BEB on Hartree–Fock's levels": 21.3, "BEB on G₀W₀'s levels": 24.9}, {"member": "MoCp(CO)2(NO)", "BEB on Hartree–Fock's levels": 22.9, "BEB on G₀W₀'s levels": 26.7}, {"member": "WCp(CO)2(NO)", "BEB on Hartree–Fock's levels": 23.0, "BEB on G₀W₀'s levels": 26.8}], "agreement": {"BEB on G₀W₀'s levels against BEB on Hartree–Fock's levels": {"on_each_member's_sign": {"agree": 3, "disagree": 0}, "on_each_pair's_order": {"agree": 3, "disagree": 0}, "mean_difference": 3.73, "mean_absolute_difference_as_percent_of_the_mean_size": 16.7, "mean_absolute_difference_in_changes_between_members_as_percent_of_their_mean_size": 11.8}}}, {"quantity": "the mean static electronic polarisability, in Å³", "methods_and_checks": ["ωB97M-V without its VV10 term, in PySCF, with all electrons in x2c-TZVPPall and diffuse functions. The polarisability is the electronic part alone, from the dipole in small static fields. The check that follows covers only the members that are marked as within it. On 16 measured polarisabilities (of hydrides, halides, three metallocenes and OsO4), ωB97M-V is off by a mean of 0.31 Å³ (3.6%), which passes the limit of 6% that was set beforehand, as do its trends."], "members": [{"member": "CrCp(CO)2(NO)", "ωB97M-V": 18.8}, {"member": "MoCp(CO)2(NO)", "ωB97M-V": 20.5}, {"member": "WCp(CO)2(NO)", "ωB97M-V": 20.7}]}]}